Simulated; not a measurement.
{"formula": "Li(H2SeO3)(HSeO3)", "space_group": "Pc", "property": "relaxed structure and ground state", "method": {"name": "r²SCAN", "program": "VASP 6.6.1", "in_general": "The crystal is relaxed with density functional theory in VASP, a plane-wave PAW code, using r²SCAN, a meta-GGA functional, with spin. DFT starts from a learned potential's guess (PET-MAD or PET-OMat) where that lies near the starting structure, and from the starting structure too where the guess goes far. A few collinear magnetic orders are tried wherever a moment survives, and the relaxation keeps the starting symmetry unless such an order lowers it. All this is at 0 K, for perfectly ordered crystals, without zero-point energy, spin–orbit coupling, a Hubbard U or long-range dispersion forces. VASP gives the energies, forces and stresses, and our own optimiser moves the atoms and the cell, with the stress corrected for the finite cutoff."}, "structure": {"cell": {"a": 5.457, "b": 7.931, "c": 7.125, "beta": 122.78}, "sites": [["Li", "2a", 0, 0.2398, 0], ["H", "2a", 0.0077, 0.3918, 0.607], ["H", "2a", 0.5001, 0.2278, 0.5596], ["H", "2a", 0.9044, 0.1485, 0.3321], ["Se", "2a", 0.3308, 0.1009, 0.7751], ["Se", "2a", 0.6148, 0.3937, 0.2283], ["O", "2a", 0.0762, 0.025, 0.5221], ["O", "2a", 0.1721, 0.2732, 0.8041], ["O", "2a", 0.4159, 0.2902, 0.3017], ["O", "2a", 0.5799, 0.2041, 0.7198], ["O", "2a", 0.8087, 0.229, 0.1969], ["O", "2a", 0.9014, 0.4801, 0.4813]], "relaxed_in": "r²SCAN", "starting_structure": "a measured one, of the deuterated compound, from the Crystallography Open Database", "before_relaxation": {"space_group": "Pc", "cell": {"a": 5.447, "b": 7.903, "c": 7.148, "beta": 122.41}, "sites": [["Li", "2a", 0, 0.2433, 0], ["H", "2a", 0.0133, 0.3876, 0.6077], ["H", "2a", 0.4988, 0.2275, 0.5542], ["H", "2a", 0.9005, 0.1484, 0.3247], ["Se", "2a", 0.3295, 0.1008, 0.7674], ["Se", "2a", 0.6189, 0.3946, 0.2291], ["O", "2a", 0.0779, 0.0248, 0.519], ["O", "2a", 0.1717, 0.2737, 0.7975], ["O", "2a", 0.4168, 0.2912, 0.299], ["O", "2a", 0.5755, 0.2012, 0.7121], ["O", "2a", 0.8042, 0.2299, 0.1921], ["O", "2a", 0.9005, 0.4781, 0.4757]]}}, "values": {"volume_Å3_per_atom": 10.8, "density_g_per_cm3": 3.38, "formation_energy_eV_per_atom": -1.103, "cohesive_energy_eV_per_atom": 3.64, "band_gap_eV": 4.79, "least_direct_gap_eV": 4.88, "magnetic_order": "none"}, "measured": ["Measured at an unlisted temperature: a = 5.447 Å, b = 7.903 Å, c = 7.148 Å and β = 122.41° (Liminga and Tellgren, Acta Crystallographica B 38, 1551, 1982; COD 2107041). That crystal had deuterium in place of hydrogen. The relaxed volume is 0.2% smaller. In the measured cell, the relaxed fractional coordinates put every atom within 0.05 Å of its measured place."], "notes_on_the_results": {"notes": ["Relaxed Li(H₂SeO₃)(HSeO₃): space group Pc, 24 atoms in the primitive cell, 10.80 Å³ per atom, 3.38 g/cm³", "Neighbours: Li has 6 O at 2.08 to 2.27 Å [LiO₆ octahedron, angles 84 to 93°]. H1, H2 and H3 have 1 O at 0.99 to 1.03 Å, and face 1 O at 1.52 to 1.71 Å (O–H···O 170 to 176°). Se1 and Se2 have 3 O at 1.66 to 1.80 Å [SeO₃ trigonal pyramid]. O1 and O2 have 1 H at 1.52 Å on another atom, 1 Se at 1.68 to 1.69 Å and 1 Li at 2.08 to 2.13 Å. O3 has 1 Se at 1.66 Å and 1 Li at 2.16 Å. O4, O5 and O6 have 1 H at 0.99 to 1.03 Å, 1 Se at 1.76 to 1.80 Å and 1 Li at 2.09 to 2.27 Å.", "Formation energy: −1.103 eV per atom, from bcc Li (space group Im-3m), H₂ molecules, trigonal Se (space group P3_121) and O₂ molecules.", "Magnetism: no moments survive from a start with parallel spins.", "Band gap (r²SCAN): 4.79 eV, indirect, from the zone-boundary point k = (0.5, 0, 0) to the zone-boundary point k = (0.5, 0.5, 0). The least direct gap is 4.88 eV, at a point near k = (0.5, 0.3, 0). Here k is in the reciprocal axes of the conventional cell."]}, "run_times": {"this_calculation": ["The learned potential PET-MAD, first guess at the structure, which DFT may not use (24 atoms): 11 s on 4 vCPUs (Intel Xeon).", "VASP, r²SCAN single point (24 atoms, 20 k-points, spin-polarised, light settings): 6.7 min on 4 vCPUs (AMD EPYC).", "VASP, r²SCAN single point (24 atoms, 90 k-points): 3.1 min on 16 vCPUs (AMD EPYC).", "The learned potential PET-OMat, finite-difference Hessian to precondition DFT's relaxation (24 atoms): 12 s on 4 vCPUs (Intel Xeon).", "VASP, r²SCAN relaxation (24 atoms, 20 k-points, 6 steps): 7.0 min on 16 vCPUs (AMD EPYC).", "VASP, r²SCAN single point with band energies (24 atoms, 40 k-points, bands at 196 k-points): 9.7 min on 16 vCPUs (AMD EPYC).", "Together these used 5.8 vCPU-hours."]}}